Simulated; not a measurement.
{"formula": "Ti3Ni4Sb4", "space_group": "I-42m", "property": "Seebeck coefficient against doping and temperature", "of": {"carriers": "electrons"}, "method": {"name": "Boltzmann equation at a constant relaxation time, on HSE06's bands with spin–orbit coupling, as our own script fitted them to its levels and r²SCAN's", "program": "The DFT code and BoltzTraP2 26.3.1", "known_error": "In our tests on 16 doped crystals with gaps under 1 eV in r²SCAN, it missed 66 measured coefficients by 20 μV/K in the median, and nine in ten by under 70."}, "notes": ["BoltzTraP2 interpolated the bands from 227 k-points that symmetry leaves distinct, and misses further points near the edges by about 2 meV.", "In an intermetallic compound of a transition metal, HSE06 can make the gap far too wide.", "Each mass is that of one parabolic band with as many electrons and the same conductivity or Seebeck coefficient. Those are of the electrons alone, and count the undoped crystal's own among them.", "The values without an axis are for grains of all orientations side by side.", "While one sign of carrier conducts, the coefficient depends on how the relaxation time changes with energy, and not on its length. The second set of values has scattering in proportion to the density of states, which in doped crystals missed measurements by more, nearly always falling short, and sometimes had the wrong sign.", "Doping only moves the Fermi level in the static crystal's bands, which is crude at 10²¹ per cm³. Phonon drag and polarons are left out, and whether the crystal can be so doped or so heated isn't calculated."], "caution": "Some of these results are doubtful; see the notes after them.", "values": {"net_doping_per_cm3": [1e+18, 1e+19, 1e+20, 1e+21], "seebeck_coefficient_microvolt_per_K": {"300 K": [-534, -338, -164, -55], "600 K": [-635, -446, -256, -105], "900 K": [-185, -464, -315, -146]}, "seebeck_coefficient_with_scattering_by_density_of_states_microvolt_per_K": {"300 K": [-460, -266, -105, -17], "600 K": [-563, -371, -186, -46], "900 K": [-302, -407, -238, -76]}, "seebeck_coefficient_by_axis_microvolt_per_K": {"a": {"300 K": [-548, -352, -178, -68], "600 K": [-648, -469, -278, -125], "900 K": [-36, -462, -341, -167]}, "c": {"300 K": [-526, -330, -154, -41], "600 K": [-624, -428, -237, -82], "900 K": [-409, -466, -289, -118]}}, "conductivity_over_relaxation_time_1e18_per_ohm_m_s": {"300 K": [0.032, 0.32, 3.1, 29], "600 K": [0.03, 0.3, 3.0, 28], "900 K": [0.11, 0.31, 2.8, 26]}, "conductivity_over_relaxation_time_by_axis_1e18_per_ohm_m_s": {"a": {"300 K": [0.018, 0.18, 1.9, 22], "600 K": [0.02, 0.2, 2.0, 22], "900 K": [0.1, 0.23, 2.1, 22]}, "c": {"300 K": [0.06, 0.59, 5.6, 42], "600 K": [0.052, 0.51, 5.0, 38], "900 K": [0.14, 0.46, 4.2, 34]}}, "undoped_seebeck_coefficient_microvolt_per_K": {"600 K": -17, "900 K": -60}, "undoped_seebeck_coefficient_with_scattering_by_density_of_states_microvolt_per_K": {"600 K": -241, "900 K": -222}, "undoped_seebeck_coefficient_by_axis_microvolt_per_K": {"a": {"600 K": 287, "900 K": 98}, "c": {"600 K": -603, "900 K": -342}}, "undoped_conductivity_over_relaxation_time_1e18_per_ohm_m_s": {"600 K": 0.0042, "900 K": 0.11}, "undoped_conductivity_over_relaxation_time_by_axis_1e18_per_ohm_m_s": {"a": {"600 K": 0.0041, "900 K": 0.1}, "c": {"600 K": 0.0043, "900 K": 0.12}}, "undoped_carriers_of_each_sign_per_cm3": {"600 K": 7.3e+16, "900 K": 2.1e+18}, "fermi_level_above_the_conduction_band_bottom_eV": {"300 K": [-0.09, -0.03, 0.05, 0.23], "600 K": [-0.25, -0.13, 0.0, 0.21], "900 K": [-0.35, -0.24, -0.06, 0.18]}, "conductivity_mass_in_electron_masses": {"300 K": [0.89, 0.89, 0.91, 0.98], "600 K": [0.93, 0.93, 0.94, 1.0], "900 K": [0.99, 0.99, 1.0, 1.1]}, "seebeck_mass_in_electron_masses": {"300 K": [1.4, 1.4, 1.5, 1.8], "600 K": [1.6, 1.6, 1.6, 1.9], "900 K": [1.8, 1.8, 1.8, 1.9]}, "highest_power_factor_over_relaxation_time_1e10_W_per_m_K2_s": {"300 K": 9.1, "600 K": 31, "900 K": 55}, "doping_at_that_power_factor_per_cm3": {"300 K": 3e+20, "600 K": 1e+21, "900 K": 1e+21}, "seebeck_coefficient_at_that_power_factor_microvolt_per_K": {"300 K": -100, "600 K": -105, "900 K": -146}, "gap_of_these_bands_eV": 0.81}, "structure": {"cell": {"a": 5.878, "c": 11.621}, "sites": [["Ti", "2a", 0, 0, 0], ["Ti", "4d", 0, 0.5, 0.25], ["Ni", "8i", 0.236, 0.236, 0.1295], ["Sb", "4c", 0, 0.5, 0], ["Sb", "4e", 0, 0, 0.2641]], "relaxed_in": "r²SCAN", "starting_structure": "a calculated one from the Open Quantum Materials Database"}, "ground_state": {"method": "r²SCAN", "program": "dft", "energy_above_hull_meV_per_atom": 0, "magnetic_order": "none"}, "notes_on_the_results": {"notes": ["The bands are r²SCAN's, corrected by a fit to HSE06's own levels at 47 k-points. Near the edges the fit misses a point that is left out of it by about 8 meV, on average.", "The bands have a gap of 0.81 eV, against a gap of 0.70 eV in r²SCAN with spin–orbit coupling. HSE06 was made self-consistent on a thin k-mesh, which can widen a narrow gap by about 0.05 eV.", "Within 0.3 eV of their bottom, the conduction bands have minima at the zone-boundary point k = (0, 0, 1) (one valley), at the zone-boundary point k = (0, 0, 1) (one valley, 0.05 eV higher) and at the zone-boundary point k = (0, 0, 1) (one valley, 0.22 eV higher). Here k is in the reciprocal axes of the conventional cell. Valleys with a barrier of under 15 meV between them count as one.", "The undoped crystal's own electrons and holes change the coefficient by 10 μV/K or more up to 10¹⁹ per cm³ at 900 K, and the second set's often at heavier doping and lower temperature too. Those values hang on the gap, and on giving electrons and holes the same relaxation time.", "The undoped values hang on the gap, and the coefficient above all on the assumption that electrons and holes have the same relaxation time. At 600 K they hold only for a perfect crystal, since a real one's defects can outnumber so few carriers. At 300 K the gap is too wide for the sums to give them.", "The highest power factor is sought among the dopings of 10¹⁷ to 10²¹ per cm³ that give the coefficient the carriers' own sign, and leave the Fermi level within 0.5 eV of the gap. At 600 and 900 K it is still rising at one of those limits.", "The remaining notes are on the crystal's structure and ground state.", "Without spin–orbit coupling, a narrow gap in r²SCAN of a compound of Sb, Te, Hg or Tl can be too wide as well as too narrow."]}, "run_times": {"this_property": ["r²SCAN+SOC single point with band energies, 7 runs (11 atoms, 5×5×5 k-mesh): from 15 s (bands at 5 k-points) to 54 s (bands at 63 k-points) on 16 vCPUs (AMD EPYC), summing to 3.7 min.", "Gaussian-process model of a hybrid's correction to the bands, 4 runs: 2 to 4 s each on 4 vCPUs (Intel Xeon), summing to 12 s.", "HSE06+SOC single point with band energies, 3 runs (11 atoms, 16 k-points, light settings): from 2.9 min (bands at 12 k-points) to 4.5 min (bands at 18 k-points) on 16 vCPUs (AMD EPYC), summing to 11 min.", "BoltzTraP2, band interpolation and Boltzmann transport (11 atoms, 22 bands, 227 irreducible k-points): 8 s on 4 vCPUs (Intel Xeon).", "BoltzTraP2, band interpolation and search for valleys (11 atoms, 22 bands, 227 irreducible k-points): 3 s on 4 vCPUs (Intel Xeon).", "Together these used 3.8 vCPU-hours."]}}